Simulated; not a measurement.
{"formula": "MgZnSe2", "space_group": "P-4m2", "property": "a dopant's or impurity's charge states, levels and formation energy", "of": {"defect": "P on Mg's site"}, "series": ["Guests on Mg's site in MgZnSe2 (P-4m2)", "P on Mg's site in different crystals"], "results": {"r²SCAN+rVV10": {"method": {"name": "r²SCAN+rVV10 supercell at one k-point, searched from several starting structures in PBEsol, corrected for its size, and set against HSE06's band edges, with the energies of the states that are stable or nearly so from a larger supercell of 96 atoms", "program": "VASP 6.6.1 for the supercells and the alignment of the band edges, and our DFT code for the host's permittivities, gap in HSE06 and competing phases, with our own scripts for the search, the relaxations and the size correction", "known_error": "As it's run here, against 16 measured levels of s and p elements on a site (12 in Si or Ge), this method was 0.09 eV off on average, or 7% of the gap (34% at worst), where guessing mid-gap is 31% off. That passed our mark. It gave no value for 2 more. The tests of the method as it's run here weren't blind: the calculation, and our rules for which values count, were refined after results on those cases had been seen, though nothing was fitted to them. Formation energies were checked only for 8 interstitial 3d metals in Si, and were 0.43 eV (16%) from measured ones on average, and mostly too low.", "formation_energies": "They are VASP's, all lowered by 0.03 eV, which is our DFT code's difference from it on single points at a charge of +1, each with its own elements. That is because VASP's PAW files here are lighter."}, "values": {"host_band_gap_in_HSE06_eV": 2.94, "stable_charges": [3, 2, 1, 0, -1], "transition_levels": [{"charges": "+3/+2", "above_valence_band_eV": 0.43, "below_conduction_band_eV": 2.51}, {"charges": "+2/+1", "above_valence_band_eV": 0.64, "below_conduction_band_eV": 2.3}, {"charges": "+1/0", "above_valence_band_eV": 1.76, "below_conduction_band_eV": 1.18}, {"charges": "0/-1", "above_valence_band_eV": 2.42, "below_conduction_band_eV": 0.52}], "formation_energy_with_fermi_level_at_valence_band_top_eV": {"+3": -0.45, "+2": -0.02, "+1": 0.62, "0": 2.38, "-1": 4.8}, "formation_energy_with_fermi_level_in_mid_gap_eV": 2.09, "growth_for_these_energies": {"favours_the_defect": "most", "chemical_potentials_from_elements_at_0_K_eV": {"P": 0.0, "Mg": -2.6}, "in_equilibrium_with": ["the phases into which the crystal would decompose, in its place", "elemental P", "solid Mg₂P₂Se₆ from the Materials Project", "solid MgSe from the Materials Project"]}, "unpaired_electrons": {"+3": 0, "+2": 1, "+1": 0, "0": 1, "-1": 0}, "capture_of_a_carrier": {"charge_before": 0, "captures": "hole", "zero_phonon_line_eV": 1.76, "relaxation_energy_eV": 0.88, "mean_phonon_energy_meV": null, "huang_rhys_factor": null, "classical_barrier_to_nonradiative_capture_eV": null, "emission_peak_if_radiative_eV": 0.88, "emission_width_at_300_K_eV": null}}, "bader_charges": {"method": "Bader's partition of r²SCAN+rVV10's density in our DFT code, on VASP's structures and spins, in units of e. They are usually much smaller than formal charges.", "by_the_cell's_charge": {"+3": {"guest": 0.55, "atom_that_it_replaces": 1.65, "nearest_neighbours": [{"element": "Se", "count": 4, "mean_charge": -0.59, "in_the_perfect_crystal": -1.25}]}, "+2": {"guest": 0.49, "atom_that_it_replaces": 1.65, "nearest_neighbours": [{"element": "Se", "count": 4, "mean_charge": -0.7, "in_the_perfect_crystal": -1.25}]}, "+1": {"guest": 0.49, "atom_that_it_replaces": 1.65, "nearest_neighbours": [{"element": "Se", "count": 4, "mean_charge": -0.83, "in_the_perfect_crystal": -1.25}]}, "0": {"guest": 0.22, "atom_that_it_replaces": 1.65, "nearest_neighbours": [{"element": "Se", "count": 3, "mean_charge": -0.85, "in_the_perfect_crystal": -1.25}]}, "−1": {"guest": -0.13, "atom_that_it_replaces": 1.65, "nearest_neighbours": [{"element": "Mg", "count": 1, "mean_charge": 1.65, "in_the_perfect_crystal": 1.64}, {"element": "Se", "count": 3, "mean_charge": -0.93, "in_the_perfect_crystal": -1.25}]}}}, "second_code": {"method": "Our DFT code repeated the stable states in r²SCAN+rVV10 as single points on VASP's structures and spins, with its own PAW files and its own energies of the elements. It then searched each for a lower electronic state, with the spin free and the atoms held. The structures, the band edges, any change in a larger supercell and any hydrogen-like estimate are taken from the first calculation, so those aren't checked.", "levels_above_valence_band": {"(+3/+2)": {"VASP_eV": 0.43, "dft_eV": 0.44, "difference_as_percent_of_the_gap": 0.2}, "(+2/+1)": {"VASP_eV": 0.64, "dft_eV": 0.65, "difference_as_percent_of_the_gap": 0.4}, "(+1/0)": {"VASP_eV": 1.76, "dft_eV": 1.77, "difference_as_percent_of_the_gap": 0.5}, "(0/−1)": {"VASP_eV": 2.42, "dft_eV": 2.41, "difference_as_percent_of_the_gap": -0.4}}, "formation_energy_from_the_elements_in_mid_gap": {"VASP_eV": 4.73, "dft_eV": 4.69, "difference_as_percent": -0.7}, "search_by_charge": {"+3": "It found no state more than 0.05 eV lower.", "+2": "It found no state more than 0.05 eV lower.", "+1": "It found no state more than 0.05 eV lower.", "0": "It found no state more than 0.05 eV lower.", "−1": "It found no state more than 0.05 eV lower."}}, "g0w0": {"method": "Our DFT code ran G₀W₀ from r²SCAN, without spin–orbit coupling, on the host's own cell, with a k-mesh of 4×4×3, and on the defect's closed shells, with the supercell's 48 sites and one k-point. A closed shell's quasiparticle gives the level with the atoms held, and our own code corrects that for the cell's size, taking its charge as a point. VASP's energy of the relaxation that follows is added where an electron leaves, and subtracted where one arrives. A level that takes several electrons at once is the mean of its steps. These levels weren't converged in the cell's size or checked against measurements, and a d or f level can depend strongly on the functional from which G₀W₀ starts.", "host's_gap_eV": 3.52, "levels": {"(+3/+2)": {"r²SCAN+rVV10's_level_as_percent_of_HSE06's_gap": 15, "G₀W₀'s_level_above_its_valence_band_eV": 0.82, "as_percent_of_its_gap": 23, "steps": [{"from_charge": 3, "to_charge": 2, "G₀W₀'s_level_with_the_atoms_held_eV": 1.44, "r²SCAN+rVV10's_relaxation_energy_eV": 0.61}]}, "(+2/+1)": {"r²SCAN+rVV10's_level_as_percent_of_HSE06's_gap": 22, "G₀W₀'s_level_above_its_valence_band_eV": 0.96, "as_percent_of_its_gap": 27, "steps": [{"from_charge": 1, "to_charge": 2, "G₀W₀'s_level_with_the_atoms_held_eV": 0.55, "r²SCAN+rVV10's_relaxation_energy_eV": 0.38, "change_in_a_larger_supercell_eV": 0.03}]}, "(+1/0)": {"r²SCAN+rVV10's_level_as_percent_of_HSE06's_gap": 60, "G₀W₀'s_level_above_its_valence_band_eV": 2.13, "as_percent_of_its_gap": 60, "steps": [{"from_charge": 1, "to_charge": 0, "G₀W₀'s_level_with_the_atoms_held_eV": 3.12, "r²SCAN+rVV10's_relaxation_energy_eV": 1.02, "change_in_a_larger_supercell_eV": 0.02}]}, "(0/−1)": {"r²SCAN+rVV10's_level_as_percent_of_HSE06's_gap": 82, "G₀W₀'s_level_above_its_valence_band_eV": 2.75, "as_percent_of_its_gap": 78, "steps": [{"from_charge": -1, "to_charge": 0, "G₀W₀'s_level_with_the_atoms_held_eV": 2.2, "r²SCAN+rVV10's_relaxation_energy_eV": 0.52, "change_in_a_larger_supercell_eV": 0.03}]}}}}, "HSE06": {"method": {"name": "HSE06 supercell at one k-point, with the atoms relaxed from where r²SCAN+rVV10 left them after a search in PBEsol, and corrected for its size, with r²SCAN+rVV10's changes of energy in a larger supercell of 96 atoms", "program": "Our DFT code, after the semilocal runs in VASP 6.6.1, with our own scripts for the search, the relaxations and the size correction", "known_error": "As it's run here, against 18 measured levels of s and p elements on a site (13 in Si or Ge), this method was 0.08 eV off on average, or 9% of the gap (36% at worst), and mostly too high, where guessing mid-gap is 32% off. That passed our mark. The tests of the method as it's run here weren't blind: the calculation, and our rules for which values count, were refined after results on those cases had been seen, though nothing was fitted to them."}, "values": {"host_band_gap_eV": 2.94, "stable_charges": [3, 2, 1, 0, -1], "transition_levels": [{"charges": "+3/+2", "above_valence_band_eV": 0.58, "below_conduction_band_eV": 2.36}, {"charges": "+2/+1", "above_valence_band_eV": 0.75, "below_conduction_band_eV": 2.19}, {"charges": "+1/0", "above_valence_band_eV": 1.8, "below_conduction_band_eV": 1.14}, {"charges": "0/-1", "above_valence_band_eV": 2.36, "below_conduction_band_eV": 0.58}], "capture_of_a_carrier": {"charge_before": 0, "captures": "hole", "zero_phonon_line_eV": 1.8, "relaxation_energy_eV": 0.9, "mean_phonon_energy_meV": null, "huang_rhys_factor": null, "classical_barrier_to_nonradiative_capture_eV": null, "emission_peak_if_radiative_eV": 0.9, "emission_width_at_300_K_eV": null}}}, "DD-RSH-CAM": {"method": {"name": "DD-RSH-CAM supercell at one k-point, with the atoms relaxed from where r²SCAN+rVV10 left them after a search in PBEsol, and corrected for its size, with r²SCAN+rVV10's changes of energy in a larger supercell of 96 atoms", "program": "Our DFT code, after the semilocal runs in VASP 6.6.1, with our own scripts for the search, the relaxations and the size correction", "known_error": "As it's run here, against 16 measured levels of s and p elements on a site (13 in Si or Ge), this method was 0.10 eV off on average, or 10% of the gap (42% at worst), and mostly too high, where guessing mid-gap is 31% off. That passed our mark. It gave no value for 2 more. The tests of the method as it's run here weren't blind: the calculation, and our rules for which values count, were refined after results on those cases had been seen, though nothing was fitted to them."}, "values": {"host_band_gap_eV": 3.75, "stable_charges": [3, 2, 1, 0, -1], "transition_levels": [{"charges": "+3/+2", "above_valence_band_eV": 0.99, "below_conduction_band_eV": 2.76}, {"charges": "+2/+1", "above_valence_band_eV": 1.18, "below_conduction_band_eV": 2.58}, {"charges": "+1/0", "above_valence_band_eV": 2.21, "below_conduction_band_eV": 1.55}, {"charges": "0/-1", "above_valence_band_eV": 2.82, "below_conduction_band_eV": 0.93}], "capture_of_a_carrier": {"charge_before": 0, "captures": "hole", "zero_phonon_line_eV": 2.21, "relaxation_energy_eV": 0.93, "mean_phonon_energy_meV": null, "huang_rhys_factor": null, "classical_barrier_to_nonradiative_capture_eV": null, "emission_peak_if_radiative_eV": 1.27, "emission_width_at_300_K_eV": null}}}}, "agreement": "The functionals r²SCAN+rVV10, HSE06 and DD-RSH-CAM agree that this defect can turn positive (a donor level) or negative (an acceptor level), and that it is stable at a charge of +3, +2, +1, 0 and −1. A level counts here however deep it is, and needn't dope the crystal. Of the levels that can be compared, (+3/+2) differs most: r²SCAN+rVV10, HSE06 and DD-RSH-CAM put it 15%, 20% and 26% of the way up their gaps, and differ by 11% of the gap. These results aren't independent: the hybrids start from r²SCAN+rVV10's structures and spins, or from each other's, and try no other charge, and r²SCAN+rVV10 takes HSE06's band edges.", "formation_energy_from_the_elements_in_mid_gap": {"about": "The guest comes from its element at 0 K, and any atom that it replaces returns to its own, so no compound limits their chemical potentials. The Fermi level is in the middle of HSE06's gap, and each method has its own lowest charge there. The elements have r²SCAN's structures and magnetic orders in each method, but for weak moments and moves worth under 0.05 eV, and any change that r²SCAN found in a larger supercell is added in each. Unless it's noted otherwise, the r²SCAN and rev-vdW-DF2 values are VASP's, shifted by our DFT code's difference from it on single points in r²SCAN. The HSE06 value comes from the same code and supercells as its levels, with no dispersion forces. The rev-vdW-DF2 value comes from single points in VASP on r²SCAN's structures and spins, at each charge within 0.5 eV of the lowest in r²SCAN. HSE06's and rev-vdW-DF2's formation energies haven't been checked against measurements.", "r²SCAN+rVV10": {"program": "VASP, shifted towards our DFT code", "charge": 1, "energy_eV": 4.69}, "HSE06": {"program": "our DFT code", "charge": 1, "energy_eV": 4.7, "by_charge_with_fermi_level_at_valence_band_top_eV": {"+3": 1.9, "+2": 2.48, "+1": 3.23, "0": 5.04, "−1": 7.39}}, "rev-vdW-DF2": {"program": "VASP, shifted towards our DFT code", "charge": 1, "energy_eV": 4.06}, "agreement": {"on_the_sign": "they agree", "spread_eV": 0.64, "spread_as_percent_of_the_mean_size": 14}}, "explaining_quantities": {"about": "These are for the first supercell, and the charges that came out stable, except those whose energy is only an estimate. Each functional relaxes from the last one's structure, and stops once it's predicted to gain under 8 meV more (16 in r²SCAN, after its first step), so distances may be a few hundredths of an Å off its own minimum, or still the last one's. One k-point can split bonds that should be equal, by as much as 6% for a soft centre in a narrow gap, and so a splitting of that size doesn't show a real distortion. A guest's move off its site may be false too. Orbitals are Kohn–Sham ones at the supercell's one k-point, which misses the band edges, and count from that functional's own valence-band top with no correction for the cell's charge, so they aren't transition levels. The nearest atoms needn't all be bonded.", "host_band_edges_on_r²SCAN+rVV10's_structure_with_the_mean_potentials_aligned": {"r²SCAN+rVV10": {"valence_band_top_eV": 0.0, "conduction_band_bottom_eV": 2.42}, "HSE06": {"valence_band_top_eV": -0.35, "conduction_band_bottom_eV": 2.6}}, "host_static_permittivity_in_r²SCAN_principal_values": [7.8, 8.1, 8.1], "r²SCAN+rVV10": {"moments_and_shares": "within VASP's atomic spheres", "nearest_atoms_of_the_replaced_atom_Å": {"Se": [2.55, 2.55, 2.55, 2.55]}, "by_charge": {"+3": {"nearest_atoms_Å": {"Se": [2.26, 2.26, 2.27, 2.27]}, "guest_off_its_site_Å": 0.01, "largest_move_of_a_host_atom_Å": 0.29, "the_cell's_moment_μB": 0, "highest_filled_orbital": {"eV": -0.33, "percent_on_the_guest": 0}, "lowest_empty_orbital": {"eV": 1.39, "percent_on_the_guest": 24}}, "+2": {"no_atom_moved_in_this_functional": true, "nearest_atoms_Å": {"Se": [2.39, 2.39, 2.4, 2.45]}, "guest_off_its_site_Å": 0.01, "largest_move_of_a_host_atom_Å": 0.16, "the_cell's_moment_μB": 1, "moment_on_the_guest_μB": 0.13, "highest_filled_orbital": {"eV": 0.58, "percent_on_the_guest": 20}, "lowest_empty_orbital": {"eV": 1.07, "percent_on_the_guest": 21}}, "+1": {"no_atom_moved_in_this_functional": true, "nearest_atoms_Å": {"Se": [2.48, 2.49, 2.51, 2.58]}, "guest_off_its_site_Å": 0.02, "largest_move_of_a_host_atom_Å": 0.09, "the_cell's_moment_μB": 0, "highest_filled_orbital": {"eV": 0.69, "percent_on_the_guest": 17}, "lowest_empty_orbital": {"eV": 2.39, "percent_on_the_guest": 39}}, "0": {"nearest_atoms_Å": {"Se": [2.41, 2.45, 2.58], "Mg": [3.11]}, "guest_off_its_site_Å": 1.11, "largest_move_of_a_host_atom_Å": 0.21, "the_cell's_moment_μB": 1, "moment_on_the_guest_μB": 0.3, "highest_filled_orbital": {"eV": 0.97, "percent_on_the_guest": 34}, "lowest_empty_orbital": {"eV": 2.17, "percent_on_the_guest": 48}}, "-1": {"nearest_atoms_Å": {"Se": [2.43, 2.49, 2.76], "Mg": [2.79]}, "guest_off_its_site_Å": 0.92, "largest_move_of_a_host_atom_Å": 0.62, "the_cell's_moment_μB": 0, "highest_filled_orbital": {"eV": 1.65, "percent_on_the_guest": 47}, "lowest_empty_orbital": {"eV": 3.33, "percent_on_the_guest": 29}}}}, "HSE06": {"moments_and_shares": "Hirshfeld's and Voronoi's, in our DFT code", "nearest_atoms_of_the_replaced_atom_Å": {"Se": [2.54, 2.54, 2.54, 2.54]}, "by_charge": {"+3": {"nearest_atoms_Å": {"Se": [2.24, 2.24, 2.25, 2.25]}, "guest_off_its_site_Å": 0.02, "largest_move_of_a_host_atom_Å": 0.31, "the_cell's_moment_μB": 0, "highest_filled_orbital": {"eV": -0.36, "percent_on_the_guest": 0}, "lowest_empty_orbital": {"eV": 2.16, "percent_on_the_guest": 17}}, "+2": {"nearest_atoms_Å": {"Se": [2.37, 2.37, 2.38, 2.43]}, "guest_off_its_site_Å": 0.02, "largest_move_of_a_host_atom_Å": 0.18, "the_cell's_moment_μB": 1, "moment_on_the_guest_μB": 0.12, "highest_filled_orbital": {"eV": 0.86, "percent_on_the_guest": 16}, "lowest_empty_orbital": {"eV": 1.76, "percent_on_the_guest": 16}}, "+1": {"no_atom_moved_in_this_functional": true, "nearest_atoms_Å": {"Se": [2.48, 2.48, 2.51, 2.58]}, "guest_off_its_site_Å": 0.02, "largest_move_of_a_host_atom_Å": 0.09, "the_cell's_moment_μB": 0, "highest_filled_orbital": {"eV": 0.84, "percent_on_the_guest": 14}, "lowest_empty_orbital": {"eV": 2.97, "percent_on_the_guest": 40}}, "0": {"nearest_atoms_Å": {"Se": [2.38, 2.41, 2.55], "Mg": [3.11]}, "guest_off_its_site_Å": 1.12, "largest_move_of_a_host_atom_Å": 0.24, "the_cell's_moment_μB": 1, "moment_on_the_guest_μB": 0.49, "highest_filled_orbital": {"eV": 1.11, "percent_on_the_guest": 32}, "lowest_empty_orbital": {"eV": 2.69, "percent_on_the_guest": 45}}, "-1": {"nearest_atoms_Å": {"Se": [2.4, 2.45, 2.73], "Mg": [2.81]}, "guest_off_its_site_Å": 0.87, "largest_move_of_a_host_atom_Å": 0.63, "the_cell's_moment_μB": 0, "highest_filled_orbital": {"eV": 1.63, "percent_on_the_guest": 46}, "lowest_empty_orbital": {"eV": 3.97, "percent_on_the_guest": 21}}}}, "DD-RSH-CAM": {"moments_and_shares": "Hirshfeld's and Voronoi's, in our DFT code", "nearest_atoms_of_the_replaced_atom_Å": {"Se": [2.54, 2.54, 2.54, 2.54]}, "by_charge": {"+3": {"nearest_atoms_Å": {"Se": [2.23, 2.23, 2.23, 2.23]}, "guest_off_its_site_Å": 0.02, "largest_move_of_a_host_atom_Å": 0.32, "the_cell's_moment_μB": 0, "highest_filled_orbital": {"eV": -0.38, "percent_on_the_guest": 0}, "lowest_empty_orbital": {"eV": 2.88, "percent_on_the_guest": 17}}, "+2": {"nearest_atoms_Å": {"Se": [2.35, 2.35, 2.36, 2.42]}, "guest_off_its_site_Å": 0.02, "largest_move_of_a_host_atom_Å": 0.19, "the_cell's_moment_μB": 1, "moment_on_the_guest_μB": 0.12, "highest_filled_orbital": {"eV": 1.02, "percent_on_the_guest": 16}, "lowest_empty_orbital": {"eV": 2.49, "percent_on_the_guest": 16}}, "+1": {"nearest_atoms_Å": {"Se": [2.45, 2.47, 2.48, 2.57]}, "guest_off_its_site_Å": 0.02, "largest_move_of_a_host_atom_Å": 0.1, "the_cell's_moment_μB": 0, "highest_filled_orbital": {"eV": 1.02, "percent_on_the_guest": 14}, "lowest_empty_orbital": {"eV": 3.75, "percent_on_the_guest": 40}}, "0": {"nearest_atoms_Å": {"Se": [2.37, 2.4, 2.53], "Mg": [3.12]}, "guest_off_its_site_Å": 1.13, "largest_move_of_a_host_atom_Å": 0.24, "the_cell's_moment_μB": 1, "moment_on_the_guest_μB": 0.49, "highest_filled_orbital": {"eV": 1.2, "percent_on_the_guest": 30}, "lowest_empty_orbital": {"eV": 3.45, "percent_on_the_guest": 44}}, "-1": {"nearest_atoms_Å": {"Se": [2.39, 2.45, 2.72], "Mg": [2.81]}, "guest_off_its_site_Å": 0.88, "largest_move_of_a_host_atom_Å": 0.62, "the_cell's_moment_μB": 0, "highest_filled_orbital": {"eV": 1.76, "percent_on_the_guest": 46}, "lowest_empty_orbital": {"eV": 4.74, "percent_on_the_guest": 28}}}}}, "structure": {"host": {"relaxed_in": "r²SCAN+rVV10", "relaxed_by": "our DFT code", "cell": {"a": 4.081, "c": 5.816}, "sites": [["Mg", "1a", 0, 0, 0], ["Zn", "1c", 0.5, 0.5, 0.5], ["Se", "2g", 0, 0.5, 0.2628]], "starting_structure": "an ordered model of a disordered alloy, made by putting other elements into a structure from the Materials Project or the Crystallography Open Database and relaxing it with the learned potential PET-OMat"}, "defect_in_r²SCAN+rVV10": {"supercell_vectors_Å": [[-4.081, -8.161, -5.816], [4.081, -8.161, 5.816], [-8.161, 4.081, 5.816]], "the_16_nearest_atoms_from_the_guest_by_charge_Å": {"+3": [["Se", 0.01, -1.81, 1.35], ["Se", 1.8, 0.01, -1.37], ["Se", -1.82, 0.0, -1.36], ["Se", -0.01, 1.81, 1.37], ["Mg", -4.08, 0.04, 0.11], ["Mg", 4.11, -0.02, 0.05], ["Mg", -0.02, -4.13, -0.08], ["Mg", 0.0, 4.14, -0.06], ["Zn", 1.94, -2.2, -2.93], ["Zn", 2.22, 1.95, 2.93], ["Zn", -2.2, -1.99, 2.92], ["Zn", 2.24, -1.94, 2.96], ["Zn", 2.0, 2.24, -2.93], ["Zn", -1.98, 2.23, -2.96], ["Zn", -2.22, 1.98, 2.98], ["Zn", -1.99, -2.21, -2.99]], "+2": [["Se", 1.9, -0.01, -1.44], ["Se", -1.91, -0.01, -1.44], ["Se", -0.01, -1.92, 1.43], ["Se", -0.02, 1.96, 1.47], ["Mg", -4.09, 0.02, 0.09], ["Mg", 4.09, -0.02, 0.06], ["Zn", 2.1, 1.98, 2.93], ["Zn", 2.0, 2.13, -2.9], ["Zn", 2.13, -1.98, 2.92], ["Zn", 1.97, -2.15, -2.91], ["Zn", -1.98, 2.14, -2.92], ["Zn", -2.14, -2.0, 2.91], ["Mg", -0.02, -4.13, -0.05], ["Mg", 0.0, 4.14, -0.03], ["Zn", -1.99, -2.14, -2.93], ["Zn", -2.13, 2.0, 2.95]], "+1": [["Se", -1.97, -0.03, -1.51], ["Se", 1.96, -0.04, -1.53], ["Se", -0.02, -2.02, 1.48], ["Se", -0.04, 2.07, 1.55], ["Mg", 4.03, -0.02, 0.04], ["Mg", -4.07, -0.01, 0.03], ["Zn", 2.04, 2.02, 2.93], ["Zn", 2.01, 2.07, -2.92], ["Zn", 2.07, -2.03, 2.91], ["Zn", -2.0, 2.08, -2.92], ["Mg", -0.01, 4.11, -0.01], ["Zn", -2.11, -2.03, 2.9], ["Mg", -0.01, -4.13, -0.03], ["Zn", -2.02, -2.12, -2.93], ["Zn", -2.1, 2.03, 2.95], ["Zn", 2.0, -2.14, -2.94]], "0": [["Se", -0.9, -2.01, 0.98], ["Se", -0.94, 2.02, 1.02], ["Se", 1.13, -0.07, -2.31], ["Mg", 3.05, -0.03, -0.61], ["Zn", 1.17, 2.06, 2.36], ["Zn", 1.19, -2.08, 2.37], ["Se", -2.76, -0.03, -2.07], ["Se", 3.14, 2.03, 0.89], ["Se", 1.15, -0.01, 3.7], ["Se", 3.16, -2.08, 0.91], ["Mg", -0.89, 4.03, -0.63], ["Mg", -0.91, -4.06, -0.65], ["Zn", 1.09, 2.03, -3.62], ["Zn", -3.07, -2.02, 2.29], ["Zn", -3.09, 2.02, 2.32], ["Zn", 1.07, -2.13, -3.65]], "-1": [["Se", -0.63, -2.05, 1.15], ["Se", -0.7, 2.0, 1.31], ["Se", 1.33, -0.21, -2.41], ["Mg", 2.77, -0.1, -0.33], ["Se", -2.67, -0.14, -2.13], ["Zn", 1.41, 2.02, 2.55], ["Zn", 1.41, -2.2, 2.53], ["Mg", -0.71, 3.83, -0.5], ["Se", 3.34, 1.97, 1.04], ["Se", 1.37, -0.09, 3.83], ["Mg", -0.72, -4.02, -0.53], ["Se", 3.35, -2.18, 1.04], ["Zn", -2.82, -2.09, 2.36], ["Zn", 1.26, 1.88, -3.58], ["Zn", -2.9, 2.02, 2.48], ["Zn", 1.29, -2.25, -3.66]]}}}, "notes": {"on all the methods": ["Charges from +3 to −1 were calculated, in a supercell of 48 atoms whose images lie 10.8 Å apart. There, at one mean-value k-point, away from Γ, VASP relaxed 52 defect structures with PBEsol, and then, with r²SCAN+rVV10, the best at each charge that the defect held. A relaxation stops, often at its first step in the second functional, once it is predicted to gain under 4 meV more in the first or 8 meV in the second (16 after its first step), and that gain is counted. One that runs out of steps may have up to 50 meV left. The size correction (after Kumagai and Oba) uses a static permittivity of 7.8 to 8.1 by axis. Of the structures in PBEsol, 28 began from random distortions, at charges of +3, +2, +1, 0 and −1. Where PBEsol left other forms near the best there, the lowest few were relaxed in r²SCAN+rVV10 too. Last, nine in PBEsol began from the best structure of a nearby charge. That stage found no clearly lower state that is counted.", "Only the nearest neighbours are listed, so longer bonds may be left out.", "Every value leaves out spin–orbit coupling, which in r²SCAN+rVV10 narrows the host's gap by 0.12 eV (5%).", "The host was relaxed with its symmetry kept. On a coarser k-mesh that both codes took, VASP's gap with the supercell's PAW files differs from our DFT code's in HSE06 by −0.015 eV (−0.5%), and in DD-RSH-CAM by −0.023 eV (−0.6%).", "DD-RSH-CAM's share of exact exchange comes from the electronic permittivity in r²SCAN, and wasn't made self-consistent. Fitted to the screening in the random-phase approximation on r²SCAN's bands, its inverse range is 1.19 Å⁻¹.", "The search can still miss a lower structure. In 91 settled defects of a random sample, twelve further random starting structures at each charge that they held lowered the least energy at some Fermi level by over 0.1 eV in 11, in r²SCAN's first supercell. The median of those falls was 0.4 eV (17% of the gap), and the largest 1.9 eV. Counting unstable charges too, 27 of 424 states fell by over 0.1 eV. This record's values include no such further random structures.", "To scale any error here, 0.1 eV is 3.4% of this crystal's gap in HSE06. The tests and other runs of ours that the methods' notes cite mostly used earlier builds of the programs."], "on r²SCAN+rVV10": ["Aligned by the mean electrostatic potential, HSE06's valence-band top lies 0.35 eV below r²SCAN+rVV10's, and its conduction-band bottom 0.18 eV above r²SCAN+rVV10's, whose gap is 2.42 eV with the supercell's settings. Unless it is said below, a deep level stays put while those edges move, so its depth changes by that edge's shift.", "With r²SCAN+rVV10, VASP also relaxed the states that are stable or nearly so in a larger supercell, of 96 atoms whose images lie 14.2 Å apart, and corrected them likewise. That changed their energies by −0.02 eV at +3, −0.02 eV at +2, +0.01 eV at +1, +0.03 eV at 0 and +0.06 eV at −1. The results include those changes, while the structures and the relaxation that follows a capture are the first cell's. Any other charge takes the change of the nearest one that was repeated. Counting from the valence-band top, the first cell alone gave (+3/+2) at 0.44 eV; (+2/+1) at 0.61 eV; (+1/0) at 1.74 eV; (0/−1) at 2.40 eV.", "At a charge of +3, it has 4 Se at 2.27 Å, where Mg had 4 Se at 2.55 Å. At a charge of +2, with one unpaired electron and 88% of the atoms' spin on four Se and one P, it has 4 Se at 2.39 to 2.45 Å, where Mg had 4 Se at 2.55 Å. At a charge of +1, it has 4 Se at 2.48 to 2.58 Å, where Mg had 4 Se at 2.55 Å. At a charge of 0, with one unpaired electron and 55% of the atoms' spin on one P, it has 3 Se at 2.41 to 2.58 Å, where Mg had 4 Se at 2.55 Å (of which 1 Se is now 3.45 Å away), and lies 1.1 Å off the site. At a charge of −1, it has 3 Se at 2.43 to 2.76 Å and 1 Mg at 2.79 Å, where Mg had 4 Se at 2.55 Å (of which 1 Se is now 3.42 Å away), and lies 0.9 Å off the site.", "These energies put the crystal 29 meV per atom above its competing phases of other formulas, which is within the functional's error, so it is taken as level with them, which narrows the chemical potentials' range or fixes them.", "At a charge of 0 the defect can capture a hole from the valence-band top, which frees 1.76 eV. The atoms then move, by 7.4 amu^½ Å in mass-weighted distance, and give 0.88 eV to phonons, so the emission peaks at 0.88 eV. Of that relaxation, 0.10 eV is the correction for the cell's size, mostly for the ions' polarisation beyond it. The motion and its forces are only those within the cell. Any error in HSE06's gap passes into these energies. So this capture's relaxation probably includes a step from one well to another, which one pair of parabolas doesn't describe, and no phonon energy, Huang–Rhys factor, barrier or width is given. In our tests of an earlier version of this method in GaN, emission peaks were 0.15 to 0.9 eV too low, or 4 to 26% of its gap.", "With the Fermi level less than 0.15 eV above the valence-band top its energy is below zero, so it would form until it had pushed the Fermi level back.", "The size correction reaches 2.1 eV in the first supercell, so the energy at a charge of +3 is less sure. The charge +2 is stable by only 0.10 eV, which is within this method's error, so it may not be stable at all. HSE06 often makes so wide a gap too narrow, by a few tenths of an eV or, in the widest, by over 2 eV, so levels may lie further from one edge or both than is given, and one just inside the true gap may be missed. The edges' error also passes into the formation energies of charged states, and of those with a shallow or localised carrier.", "The chemical potentials rest on energies at 0 K in r²SCAN+rVV10, by our DFT code, of the elements, the host and any competing phases, each relaxed within its symmetry and searched for lower magnetic states in small cells. Those phases were picked from lists of known and predicted crystals by earlier calculations and learned potentials' estimates, so one may have been missed. Unmeasured cells that seem to be only the host with a little of the guest weren't counted."], "on HSE06": ["Our DFT code then relaxed the perfect cell and five of the defect's structures in HSE06, on the same lattice but without dispersion forces. The perfect cell's atoms moved by up to 0.01 Å, which gained 0.00 eV, and the defect's structures were given the same moves beforehand. The valence-band top and the gap of 2.94 eV are HSE06's by our DFT code for the crystal's own cell, whose atoms were relaxed likewise, but on a k-mesh and with its symmetry kept. That hardly changed the gap.", "At each structure's end our DFT code searched for a lower electronic state, with the net spin free. The atoms were held in that search, so it can miss a state that is lower only once they have moved. For the states that count it found none more than 0.03 eV lower.", "With r²SCAN+rVV10, VASP also relaxed the states that are stable or nearly so in a larger supercell, of 96 atoms whose images lie 14.2 Å apart, and corrected them likewise. That changed their energies by −0.02 eV at +3, −0.02 eV at +2, +0.01 eV at +1, +0.03 eV at 0 and +0.06 eV at −1. HSE06 wasn't run in that cell, and its energies at those charges are given the same changes. Any other charge takes the change of the nearest one that was repeated.", "As the Fermi level rises through the gap, the defect's charge goes from +3 to +2, then +1, then 0, then −1. (+3/+2) lies 0.58 eV above the valence-band top and 2.36 eV below the conduction-band bottom. (+2/+1) lies 0.75 eV above the valence-band top and 2.19 eV below the conduction-band bottom. (+1/0) lies 1.80 eV above the valence-band top and 1.14 eV below the conduction-band bottom. (0/−1) lies 2.36 eV above the valence-band top and 0.58 eV below the conduction-band bottom.", "Counting from the valence-band top, the study from r²SCAN+rVV10's energies, in the same gap, has (+3/+2) at 0.43 eV; (+2/+1) at 0.64 eV; (+1/0) at 1.76 eV; (0/−1) at 2.42 eV.", "At a charge of +3, it has 4 Se at 2.25 Å, where Mg had 4 Se at 2.55 Å. At a charge of +2, with one unpaired electron and 80% of the atoms' spin on four Se and one P, it has 4 Se at 2.37 to 2.43 Å, where Mg had 4 Se at 2.55 Å. At a charge of +1, it has 4 Se at 2.48 to 2.58 Å, where Mg had 4 Se at 2.55 Å. At a charge of 0, with one unpaired electron and 49% of the atoms' spin on one P, it has 3 Se at 2.38 to 2.55 Å, where Mg had 4 Se at 2.55 Å (of which 1 Se is now 3.43 Å away), and lies 1.1 Å off the site. At a charge of −1, it has 3 Se at 2.40 to 2.73 Å and 1 Mg at 2.81 Å, where Mg had 4 Se at 2.55 Å (of which 1 Se is now 3.34 Å away), and lies 0.9 Å off the site.", "The defect's own relaxation in HSE06 gained 0.01 eV at +3, 0.01 eV at +2, 0.00 eV at +1, 0.01 eV at 0 and 0.01 eV at −1.", "At a charge of 0 the defect can capture a hole from the valence-band top, which frees 1.80 eV. The atoms then move, by 7.5 amu^½ Å in mass-weighted distance, and give 0.90 eV to phonons, so the emission peaks at 0.90 eV. Of that relaxation, 0.10 eV is the correction for the cell's size, mostly for the ions' polarisation beyond it. The motion and its forces are only those within the cell. Any error in HSE06's gap passes into these energies. So this capture's relaxation probably includes a step from one well to another, which one pair of parabolas doesn't describe, and no phonon energy, Huang–Rhys factor, barrier or width is given. This hybrid's light, as it's calculated here, wasn't checked against measurement.", "The charge +2 is stable by only 0.09 eV, which is within this method's error, so it may not be stable at all. HSE06 often makes so wide a gap too narrow, by a few tenths of an eV or, in the widest, by over 2 eV, so levels may lie further from one edge or both than is given, and one just inside the true gap may be missed."], "on DD-RSH-CAM": ["Our DFT code then relaxed the perfect cell and five of the defect's structures in DD-RSH-CAM, on the same lattice but without dispersion forces. The perfect cell's atoms moved by up to 0.02 Å, which gained 0.04 eV, and the defect's structures were given the same moves beforehand. The valence-band top and the gap of 3.75 eV are DD-RSH-CAM's by our DFT code for the crystal's own cell, whose atoms were relaxed likewise, but on a k-mesh and with its symmetry kept. That widened the gap by 0.01 eV. DD-RSH-CAM's share of exact exchange falls from 100% at short range to 19% at long range, which is the inverse of the crystal's electronic permittivity, and is half way between at 0.4 Å.", "At each structure's end our DFT code searched for a lower electronic state, with the net spin free. The atoms were held in that search, so it can miss a state that is lower only once they have moved. For the states that count it found none more than 0.03 eV lower.", "With r²SCAN+rVV10, VASP also relaxed the states that are stable or nearly so in a larger supercell, of 96 atoms whose images lie 14.2 Å apart, and corrected them likewise. That changed their energies by −0.02 eV at +3, −0.02 eV at +2, +0.01 eV at +1, +0.03 eV at 0 and +0.06 eV at −1. DD-RSH-CAM wasn't run in that cell, and its energies at those charges are given the same changes. Any other charge takes the change of the nearest one that was repeated.", "As the Fermi level rises through the gap, the defect's charge goes from +3 to +2, then +1, then 0, then −1. (+3/+2) lies 0.99 eV above the valence-band top and 2.76 eV below the conduction-band bottom. (+2/+1) lies 1.18 eV above the valence-band top and 2.58 eV below the conduction-band bottom. (+1/0) lies 2.21 eV above the valence-band top and 1.55 eV below the conduction-band bottom. (0/−1) lies 2.82 eV above the valence-band top and 0.93 eV below the conduction-band bottom.", "Counting from the valence-band top, the study from r²SCAN+rVV10's energies, in HSE06's gap of 2.9 eV, has (+3/+2) at 0.43 eV; (+2/+1) at 0.64 eV; (+1/0) at 1.76 eV; (0/−1) at 2.42 eV. That puts (+3/+2) 2.51 eV, (+2/+1) 2.30 eV, (+1/0) 1.18 eV and (0/−1) 0.52 eV below HSE06's conduction-band bottom.", "At a charge of +3, it has 4 Se at 2.23 Å, where Mg had 4 Se at 2.54 Å. At a charge of +2, with one unpaired electron and 81% of the atoms' spin on four Se and one P, it has 4 Se at 2.35 to 2.42 Å, where Mg had 4 Se at 2.54 Å. At a charge of +1, it has 4 Se at 2.45 to 2.57 Å, where Mg had 4 Se at 2.54 Å. At a charge of 0, with one unpaired electron and 49% of the atoms' spin on one P, it has 3 Se at 2.37 to 2.53 Å, where Mg had 4 Se at 2.54 Å (of which 1 Se is now 3.43 Å away), and lies 1.1 Å off the site. At a charge of −1, it has 3 Se at 2.39 to 2.72 Å and 1 Mg at 2.81 Å, where Mg had 4 Se at 2.54 Å (of which 1 Se is now 3.35 Å away), and lies 0.9 Å off the site.", "The defect's own relaxation in DD-RSH-CAM gained 0.01 eV at +3, 0.02 eV at +2, 0.01 eV at +1, 0.01 eV at 0 and 0.01 eV at −1.", "At a charge of 0 the defect can capture a hole from the valence-band top, which frees 2.21 eV. The atoms then move, by 7.5 amu^½ Å in mass-weighted distance, and give 0.93 eV to phonons, so the emission peaks at 1.27 eV. Of that relaxation, 0.11 eV is the correction for the cell's size, mostly for the ions' polarisation beyond it. The motion and its forces are only those within the cell. Any error in DD-RSH-CAM's gap passes into these energies. So this capture's relaxation probably includes a step from one well to another, which one pair of parabolas doesn't describe, and no phonon energy, Huang–Rhys factor, barrier or width is given. This hybrid's light, as it's calculated here, wasn't checked against measurement.", "The charge +2 is stable by only 0.09 eV, which is within this method's error, so it may not be stable at all."]}, "run_times": ["HSE06 single point, with a search for lower states, in our DFT code, 2 runs (48 atoms): 94 to 129 s each on 8 vCPUs (AMD EPYC).", "HSE06 relaxation, with a search for lower states, in our DFT code, 7 runs (48 atoms): 86 to 421 s each on 8 vCPUs (AMD EPYC, Intel Xeon).", "HSE06 band edges of the host in our DFT code (4 atoms): 5 s on 16 vCPUs (AMD EPYC).", "HSE06 relaxation of the host's own cell in our DFT code (4 atoms): 27 s on 8 vCPUs (Intel Xeon).", "HSE06 band edges of the host in our DFT code (4 atoms): 19 s on 8 vCPUs (Intel Xeon).", "DD-RSH-CAM single point, with a search for lower states, in our DFT code, 2 runs (48 atoms): 114 to 221 s each on 8 vCPUs (AMD EPYC).", "DD-RSH-CAM relaxation, with a search for lower states, in our DFT code, 6 runs (48 atoms): 173 to 961 s each on 8 vCPUs (AMD EPYC, Intel Xeon).", "DD-RSH-CAM band edges of the host in our DFT code (4 atoms): 6 s on 16 vCPUs (AMD EPYC).", "DD-RSH-CAM relaxation of the host's own cell in our DFT code (4 atoms): 16 s on 8 vCPUs (Intel Xeon).", "DD-RSH-CAM band edges of the host in our DFT code (4 atoms): 14 s on 8 vCPUs (Intel Xeon).", "HSE06 single point of a reference in our DFT code, 2 runs (2 to 4 atoms): 9 to 17 s each on 8 vCPUs (AMD EPYC).", "r²SCAN+rVV10 single point, with a search for lower states, in our DFT code, 6 runs (48 atoms): 37 to 235 s each on 8 vCPUs (AMD EPYC, Intel Xeon).", "r²SCAN+rVV10 single point of a reference in our DFT code, 2 runs (2 to 4 atoms): 5 to 10 s each on 8 vCPUs (Intel Xeon).", "G₀W₀ of the host in our DFT code (4 atoms): 22 s on 16 vCPUs (Intel Xeon).", "G₀W₀ of a doped supercell in our DFT code, 3 runs (48 atoms): 49 to 154 s each on 16 vCPUs (AMD EPYC)."]}